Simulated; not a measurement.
{"step": "cyclo[CH(SiCl)CHCHCHCH]* → cyclo[CH(Si)CHCHCHCH]* + Cl*", "face": "NiSi(010)", "about": "Part of a network of reactions for the thermal atomic layer deposition of NiSi on itself. The slab was cut from the crystal at rev-vdW-DF2's lattice (a = 5.156, b = 3.364, c = 5.600 Å), and is 6.7 Å thick, with its lowest 40% of atoms held and Ni and Si outermost. In rev-vdW-DF2 its surface energy is 16% above that of the lowest face that was tried, (111), at chemical potentials midway between those of the film's equilibria with its two neighbouring solids. In rev-vdW-DF2's tests of this slab with Cl, CO and an adatom, a finer k-mesh than the energies' moved an energy of adsorption by up to 0.01 eV (0.9%), a wider cell (where the site was the same) by 0.05 eV (3.9%), and more held layers by 0.03 eV (2.3%), where the percentages are of those energies' mean size. Large adsorbates in the wide cell also shift the top atoms sideways, by up to 0.5 Å, which those tests don't cover. ", "method": "Plane-wave PAW DFT in our DFT code. rev-vdW-DF2 made the structures and vibrations, from starts that learned potentials proposed, and r²SCAN+rVV10, optB88-vdW and RPBE are single points on those structures. optB88-vdW is close kin to rev-vdW-DF2, so their agreement shows little, and RPBE has no dispersion, so it binds large fragments too weakly. A star marks what is adsorbed. Each fragment is alone in its cell on a clean face, where a film that grows is crowded and rough. Energies are electronic, with no zero-point energy unless they say so. The slab is Ni40Si40, with its lowest 32 atoms held, in a cell of 1.16 nm² by 25 Å, with a dipole correction. Its k-mesh is 2×2 shifted for structures and 3×3 shifted for energies, which are extrapolated from a Gaussian smearing of 0.2 eV. Each energy had a search for lower electronic states. rev-vdW-DF2's also tested for a magnet, and the other methods have spin only where it found one. Wavenumbers are with the slab held still, so by the reduced mass the stretch of a bond to one of its atoms is too low, by up to about half where that atom is much the lighter. Reactants and products are each at their lowest found, and apart, from runs that aren't among those timed here. Atoms count as bonded within 1.22 times the sum of their covalent radii plus 0.1 Å, and hollows of different stacking aren't told apart.", "search": "The learned potential PET-MAD began 18 scans and 40 guesses with the bonds half made, and refined the lowest, which it also tried at 24 other places. Another learned potential climbed from 32 copies of the lowest tops. DFT tried 2 of the lowest paths, and a lower one may exist. Moves between sites and conformers are taken to be faster than the step. One calculator jumped between all these structures, which is the likely cause of any warning on its trajectory's energy.", "known_errors": ["Against 15 barriers of small molecules on Ru, Rh, Ir and NiAl, derived from measurements (three are those of functionals that match molecular beams, one of them RPBE), the mean absolute error was 0.41 eV (46% of the mean size) in rev-vdW-DF2, 0.50 (55%) in r²SCAN+rVV10, 0.35 (39%) in optB88-vdW and 0.16 (18%) in RPBE. On average rev-vdW-DF2 put the 7 from the gas 0.56 eV (77%) too low, the 5 splittings on the surface 0.29 eV (31%) too low and the 3 recombinations 0.28 eV (22%) too high. In rev-vdW-DF2, 29 differences between them of over 0.2 eV (0.87 on average) were 58% off, and 86% had the right sign. So rev-vdW-DF2 missed our pass mark (0.2 eV and 25%, with differences under 50% off and 85% right in sign). RPBE met it. Trends between faces are barely tested. No measured case had a halogen, a precursor or a large ligand, or was on Mo or a silicide.", "A random 162 steps were searched again on PET-MAD alone, about three times as hard and from another seed. In rev-vdW-DF2 its top was over 0.1 eV lower (about 14% of a typical barrier) in 24, and that much higher in 11. Only 10 of the lower ones were converged saddles that lead to the products, and those were at most 0.5 eV lower.", "As a test of the program alone, VASP made r²SCAN+rVV10 single points on the same structures for 1099 steps of smaller fragments without spin. Its barriers differed from our DFT code's by a mean 0.004 eV (0.6% of their mean size), and by at most 0.03."], "outcome": "The top is a saddle that was converged on DFT's forces, with a negative curvature along its mode. DFT relaxations from its two sides gave the structures before and after it. Those could stop at 0.05 eV/Å, so either may be a shelf and no true minimum.", "top_above_the_reactants_eV": {"rev-vdW-DF2": 0.43, "r²SCAN+rVV10": 0.47, "optB88-vdW": 0.47, "RPBE": 0.54, "range": "0.11 eV, 23% of their mean size (0.04 eV without RPBE)"}, "reaction_energy_eV": {"rev-vdW-DF2": 0.05, "r²SCAN+rVV10": -0.01, "optB88-vdW": 0.11, "RPBE": 0.17, "range": "0.18 eV, of values near zero (0.12 eV without RPBE)", "signs": "too near zero to tell"}, "rates": {"about": "By transition-state theory, at kT/h over the highest in free energy of the top and the two sides, with no tunnelling, diffusion or count of equivalent paths. Where two fragments meet, a constant is per site, and is to be multiplied by both coverages. The adsorbate's atoms vibrate harmonically on a rigid slab, with imaginary modes and those under 50 cm⁻¹ raised to that, which understates the entropy of what is loosely bound.", "°C": [200, 300, 400], "forward": {"rev-vdW-DF2_zero_point_change_to_the_top_eV": -0.03, "rev-vdW-DF2_prefactor_over_the_top_at_300_°C_per_s": "2.9e+12", "log10_rate_constant_per_s": {"rev-vdW-DF2": [8.2, 8.9, 9.5], "r²SCAN+rVV10": [7.7, 8.6, 9.2], "optB88-vdW": [7.8, 8.6, 9.2], "RPBE": [7.0, 8.0, 8.7], "range": [1.2, 0.9, 0.8], "range_without_RPBE": [0.5, 0.3, 0.3]}}, "backward": {"rev-vdW-DF2_zero_point_change_to_the_top_eV": -0.01, "rev-vdW-DF2_prefactor_over_the_top_at_300_°C_per_s": "2.8e+12", "log10_rate_constant_per_s": {"rev-vdW-DF2": [8.5, 9.2, 9.7], "r²SCAN+rVV10": [7.4, 8.3, 8.9], "optB88-vdW": [8.7, 9.4, 9.9], "RPBE": [8.6, 9.3, 9.8], "range": [1.3, 1.1, 1.0], "range_without_RPBE": [1.3, 1.1, 1.0]}}}, "in_rev-vdW-DF2": {"apart": {"cyclo[CH(SiCl)CHCHCHCH]*": "Si to 1 Ni and 2 Si; C to 1 Si (×2); C to 1 Ni (×2)", "Cl*": "Cl to 1 Si", "cyclo[CH(Si)CHCHCHCH]*": "Si to 2 Ni and 2 Si; C to 1 Ni (×2); C to 1 Si (×2)"}, "along_the_path": {"before": {"eV_against_the_top_on_the_structures_mesh": -0.44, "parting_Cl1–Si2_Å": 2.11, "bonded": "Si to 1 Ni and 2 Si; C to 1 Si (×2); C to 1 Ni (×2)"}, "top": {"eV_against_the_top_on_the_structures_mesh": 0.0, "parting_Cl1–Si2_Å": 2.49, "bonded": "Cl to 1 Si; Si to 1 Ni and 2 Si; C to 1 Si (×2); C to 1 Ni"}, "after": {"eV_against_the_top_on_the_structures_mesh": -0.32, "parting_Cl1–Si2_Å": 3.51, "bonded": "Cl to 1 Si; Si to 2 Ni and 2 Si; C to 1 Si (×2); C to 1 Ni (×2)"}}, "at_the_top": {"bonds_to_the_slab_Å": {"Cl1–Si(s)": [2.41], "Si2–Ni(s)": [2.27], "Si2–Si(s)": [2.3, 2.63], "C5–Si(s)": [1.93], "C7–Si(s)": [1.95], "C9–Ni(s)": [2.17]}, "own_bonds_Å": {"Cl1–Si2": 2.49, "Si2–C3": 1.98, "C3–C5": 1.56, "C5–C7": 1.55, "C7–C9": 1.51, "C3–C11": 1.51, "C9–C11": 1.38}, "bader_charge_e": -1.41, "bader_charges_e": {"Cl1": -0.64, "Si2": 0.95, "C3": -0.55, "C5": -0.59, "C7": -0.56, "C9": -0.13, "C11": -0.08}, "work_function_eV": {"clean": 5.01, "with_it": 4.37}, "d_band_centre_of_the_bonded_atoms_when_clean_eV": -1.77, "largest_move_of_a_slab_atom_Å": 0.36, "wavenumbers_cm-1": "111i 96 123 148 169 208 250 285 333 360 394 461 606 626 701 733 751 853 866 878 961 976 984 1004 1061 1083 1131 1195 1204 1290 1441 2880 2955 2977 3067 3096", "structure_Å": "Cl1 0.00 0.00 2.18; Si2 0.01 -2.31 1.25; C3 -0.75 -3.79 2.34; H4 -0.53 -3.58 3.40; C5 -0.04 -5.08 1.83; H6 0.85 -5.32 2.44; C7 -1.08 -6.23 1.85; H8 -0.83 -7.04 2.55; C9 -2.39 -5.52 2.14; H10 -3.28 -6.05 2.46; C11 -2.21 -4.15 2.25; H12 -3.00 -3.47 2.56; Si(s) 0.55 0.80 -0.02; Si(s) 0.67 -4.59 0.10; Si(s) -1.73 -1.69 -0.11; Ni(s) 1.91 -2.65 0.04; Si(s) -1.58 -6.80 0.06; Ni(s) -3.16 -5.04 0.17"}}, "run_times": ["a search for a fragment's poses with the learned potential PET-MAD (92 atoms): 1,523 s on 16 vCPUs (Intel Xeon).", "a search for a step's saddles with the learned potential PET-MAD (92 atoms): 483 s on 16 vCPUs (Intel Xeon).", "rev-vdW-DF2 search for a saddle and its ends in our DFT code, with the learned potential PET-MAD choosing the steps (92 atoms): 1,552 s on 16 vCPUs (Intel Xeon).", "rev-vdW-DF2 relaxation of a slab in our DFT code (80 atoms): 40 s on 16 vCPUs (Intel Xeon).", "rev-vdW-DF2 single point on a slab in our DFT code, with a search for lower electronic states, 3 runs (80 to 92 atoms): 38 to 545 s each on 16 vCPUs (AMD EPYC, Intel Xeon).", "r²SCAN+rVV10 single point on a slab in our DFT code, with a search for lower electronic states, 2 runs (80 to 92 atoms): 161 to 477 s each on 16 vCPUs (AMD EPYC, Intel Xeon).", "optB88-vdW single point on a slab in our DFT code, with a search for lower electronic states, 2 runs (80 to 92 atoms): 35 to 246 s each on 16 vCPUs (AMD EPYC, Intel Xeon).", "RPBE single point on a slab in our DFT code, with a search for lower electronic states, 2 runs (80 to 92 atoms): 28 to 54 s each on 16 vCPUs (AMD EPYC, Intel Xeon).", "searches for saddles and their ends with a learned potential, and not DFT (92 atoms): 23 s on one shared H100.", "rev-vdW-DF2 force constants of an adsorbate by finite differences in our DFT code, 2 runs (92 atoms): 554 to 1,147 s each on 16 vCPUs (AMD EPYC, Intel Xeon)."]}